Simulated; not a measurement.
{"material": "In(101) on AlF₃(01−12) (rhombohedral trifluoride structure)", "family": "metal films on oxides and halides", "design": {"metal": "In(101)", "substrate": "AlF3(01-12)"}, "interface": "In(101) on AlF₃(01−12) (rhombohedral trifluoride structure)", "metal_structure": "body-centred tetragonal", "model": "A clean film on a clean face, at 0 K. It is strained to a common cell with at least six of its atoms to a layer, and never to a smaller one or a multiple of that, even where the two lattices match, so it usually meets the face at many different sites. The work of adhesion is the work to part them, or twice the metal's surface energy if that is less. The contact angle follows from it by the Young–Dupré equation.", "method": "r²SCAN+rVV10 with PAW at 450 eV, in the DFT code. The learned potential PET-MAD searched for the face's reconstruction and the film's placing, and DFT relaxed the lowest that it found, with the ceramic's lower half held and the film's outer layers rigid. There is no dipole correction. Each material's crystal and surface energy, and an insulator's band edges, were calculated once beforehand, and aren't among this design's timed runs.", "check_against_measurements": {"summary": "The work of adhesion was compared with published wetting, mostly read at second hand (Harding 1970, Ogino 1973, Li 1992, Gladkikh 2015, and others). Nearly all is of liquid drops, whose works were divided by 0.78, the median ratio of the liquids' measured tensions to the calculated surface energies. On 46 pairs, changes were 0.73 J/m² off, against 0.84 for predicting none, but changes of substrate alone were no better than predicting none, and Fe, Co and Ni on silica came out about 1 J/m² too low. So the least change is supported only for a change of metal. A single contact angle, fitted to all pairs, does better, at 0.60. Pairs that reacted in the laboratory were left out, though some are allowed here, such as Ti on MgO. The angle was not scored, and the height and the barrier are unchecked. Three pairs that were found later, on Y₂O₃ and BaTiO₃, were missed by 0.4 to 0.6 J/m², and leave those figures nearly as they are. Only 16 of the listed crystals were compared, so the rest are unchecked, as are films of Sb, Bi and compounds.", "properties": {"work of adhesion": {"bar": "missed, with an error in a change of 0.73 J/m² where at most 0.45 was allowed, and 73% of signs right where 80% were needed", "least_change_taken_as_resolved": "0.8 J/m²"}}, "failed": {"a work of adhesion's change between two substrates": "an error in a change of 0.68 J/m², against a bar of 0.45 and 0.60 for predicting no change"}}, "warnings": ["This face is polar, so half of its outermost plane was moved to the slab's other side. A real one may be compensated otherwise."], "work_of_adhesion_J_per_m2": 0.25, "work_to_part_J_per_m2": 0.25, "work_to_part_before_sides_relax_J_per_m2": 0.26, "work_to_part_by_PET_MAD_J_per_m2": 0.28, "given_back_as_sides_relax_J_per_m2": {"film": 0.01, "ceramic": 0.01}, "contact_angle_degrees": 122, "metal_surface_energy_J_per_m2": 0.52, "ceramic_surface_energy_mean_of_both_faces_J_per_m2": 1.2, "first_layer_above_highest_ceramic_atom_angstrom": 2.57, "first_layer_to_nearest_ceramic_atom": {"In–F": {"least_angstrom": 2.72, "mean_angstrom": 3.25, "film_atoms": 10, "film_atoms_near_the_least": 4, "near_means_within_angstrom": 0.35}, "In–Al": {"least_angstrom": 4.27, "mean_angstrom": 4.51, "film_atoms": 10, "film_atoms_near_the_least": 6, "near_means_within_angstrom": 0.35}}, "in_the_top_angstrom_of_a_cell_of_the_bare_face": "1 F", "area_angstrom2": 96.1, "film_principal_strains": [0.0388, -0.0264], "angle_as_laid_between_film_shortest_in_plane_bond_and_face_shortest_repeat_degrees": 72.3, "k_mesh": [4, 2, 1], "electron_barrier_with_HSE06_edges_eV": 1.36, "ceramic_HSE06_gap_on_its_mesh_eV": 10.71, "barrier_range_over_the_middle_atoms_eV": 1.21, "barrier_definition": "The bulk's HSE06 conduction edge, lined up on the electrostatic potential at the slab's middle atoms, less the slab's r²SCAN+rVV10 Fermi level. The range is the span of those atoms' line-ups. That span is between single sites of a thin, relaxed slab, and isn't the mean's error. In 173 test designs the innermost atoms alone moved the mean by at most about 0.25 eV.", "bulk_HSE06_and_r2SCAN_edges_seconds_on_16_CPUs": 45, "crystals": ["AlF₃ is indexed in R-3c, with a = 4.802 Å, c = 12.491 Å, as DFT relaxed it. It started from the Crystallography Open Database's entry 1000467, which PET-MAD relaxed first."], "structure_relaxed_by_PET_MAD": {"cell_angstrom": [[4.802, 5.002, 0.0], [-9.603, 10.004, 0.0], [0.0, 0.0, 32.269]], "elements": ["F", "F", "F", "F", "F", "F", "F", "F", "F", "F", "F", "F", "Al", "Al", "Al", "Al", "Al", "Al", "Al", "Al", "F", "F", "F", "F", "F", "F", "F", "F", "F", "F", "F", "F", "F", "F", "F", "F", "F", "F", "F", "F", "F", "F", "F", "F", "Al", "Al", "Al", "Al", "Al", "Al", "Al", "Al", "F", "F", "F", "F", "F", "F", "F", "F", "F", "F", "F", "F", "F", "F", "F", "F", "F", "F", "F", "F", "F", "F", "F", "F", "Al", "Al", "Al", "Al", "Al", "Al", "Al", "Al", "F", "F", "F", "F", "F", "F", "F", "F", "F", "F", "F", "F", "In", "In", "In", "In", "In", "In", "In", "In", "In", "In", "In", "In", "In", "In", "In", "In", "In", "In", "In", "In", "In", "In", "In", "In", "In", "In", "In", "In", "In", "In", "In", "In", "In", "In", "In", "In", "In", "In", "In", "In"], "positions_angstrom": [[-1.917, 7.201, 5.5], [-6.719, 7.201, 5.5], [-6.719, 12.204, 5.5], [-1.917, 2.199, 5.5], [-3.512, 5.631, 6.813], [-3.512, 10.633, 6.813], [-8.314, 10.633, 6.813], [1.29, 5.631, 6.813], [-3.908, 8.175, 6.856], [-3.908, 13.177, 6.856], [0.893, 3.173, 6.856], [0.893, 8.175, 6.856], [-4.8, 9.586, 7.382], [-4.8, 14.588, 7.382], [0.002, 4.584, 7.382], [0.002, 9.586, 7.382], [-2.433, 7.102, 7.082], [-2.433, 12.104, 7.082], [-7.235, 12.104, 7.082], [2.368, 7.102, 7.082], [-1.445, 8.598, 7.564], [-6.246, 8.598, 7.564], [3.357, 3.596, 7.564], [-1.445, 3.596, 7.564], [-1.032, 5.992, 7.54], [-1.032, 10.994, 7.54], [-5.834, 10.994, 7.54], [3.769, 5.992, 7.54], [-2.861, 7.006, 8.924], [-2.861, 12.009, 8.924], [-7.662, 12.009, 8.924], [1.941, 7.006, 8.924], [-4.255, 9.516, 9.027], [-9.056, 9.516, 9.027], [0.547, 4.514, 9.027], [-4.255, 4.514, 9.027], [-0.957, 7.931, 10.357], [-5.759, 7.931, 10.357], [-5.759, 12.933, 10.357], [-0.957, 2.928, 10.357], [-1.443, 5.43, 10.357], [-1.443, 10.432, 10.357], [-6.245, 10.432, 10.357], [3.358, 5.43, 10.357], [-2.401, 6.913, 10.707], [-2.401, 11.916, 10.707], [-7.202, 11.916, 10.707], [2.401, 6.913, 10.707], [-4.802, 9.414, 10.707], [-4.802, 14.417, 10.707], [-0.0, 4.412, 10.707], [0.0, 9.414, 10.707], [-3.364, 8.378, 11.123], [-3.364, 13.38, 11.122], [1.438, 3.376, 11.121], [1.438, 8.378, 11.122], [-3.83, 5.889, 11.122], [-3.83, 10.89, 11.124], [-8.63, 10.89, 11.124], [0.973, 5.888, 11.123], [-0.478, 9.318, 12.534], [-5.28, 9.314, 12.537], [-5.278, 14.313, 12.534], [-0.475, 4.313, 12.535], [-1.821, 6.807, 12.41], [-1.821, 11.809, 12.414], [-6.613, 11.811, 12.41], [2.989, 6.802, 12.408], [-3.421, 5.306, 13.94], [-3.422, 10.306, 13.943], [-8.218, 10.309, 13.926], [1.383, 5.303, 13.944], [-3.854, 7.706, 13.92], [-3.848, 12.707, 13.923], [0.953, 2.702, 13.9], [0.949, 7.7, 13.886], [-4.85, 9.214, 14.322], [-4.843, 14.221, 14.318], [-0.045, 4.206, 14.325], [-0.041, 9.204, 14.321], [-2.39, 6.724, 14.03], [-2.386, 11.724, 14.035], [-7.188, 11.733, 14.027], [2.411, 6.725, 14.025], [-1.521, 8.138, 14.614], [-6.318, 8.137, 14.622], [-6.312, 13.144, 14.62], [-1.523, 3.136, 14.614], [-1.104, 5.69, 14.66], [-1.104, 10.686, 14.669], [-5.911, 10.694, 14.666], [3.699, 5.694, 14.659], [-4.376, 9.124, 15.963], [-4.344, 14.143, 15.954], [0.443, 4.086, 15.952], [0.456, 9.077, 15.945], [4.74, 7.791, 18.56], [7.178, 10.292, 18.745], [3.802, 10.795, 18.761], [1.392, 8.306, 18.612], [2.85, 13.777, 18.755], [0.41, 11.297, 18.795], [-0.483, 14.272, 18.489], [-2.946, 11.764, 18.792], [-1.604, 17.192, 18.708], [-3.966, 14.708, 18.516], [3.995, 5.834, 21.436], [6.322, 8.31, 21.412], [3.002, 8.829, 21.43], [5.444, 11.337, 21.446], [2.058, 11.841, 21.465], [-0.355, 9.335, 21.459], [-1.334, 12.357, 21.455], [1.03, 14.824, 21.432], [-2.297, 15.315, 21.398], [0.077, 17.839, 21.409], [5.619, 6.37, 24.07], [8.02, 8.871, 24.07], [4.659, 9.371, 24.07], [2.258, 6.87, 24.07], [3.698, 12.373, 24.07], [1.298, 9.872, 24.07], [0.337, 12.873, 24.07], [-2.064, 10.372, 24.07], [-0.623, 15.874, 24.07], [-3.024, 13.373, 24.07], [3.992, 7.472, 26.769], [6.393, 9.974, 26.769], [3.032, 10.474, 26.769], [0.631, 7.973, 26.769], [2.071, 13.475, 26.769], [-0.33, 10.974, 26.769], [-1.29, 13.975, 26.769], [1.111, 16.476, 26.769], [-2.25, 16.977, 26.769], [-4.651, 14.476, 26.769]]}, "structure_relaxed_by_DFT": {"cell_angstrom": [[4.802, 5.002, 0.0], [-9.603, 10.004, 0.0], [0.0, 0.0, 32.269]], "elements": ["F", "F", "F", "F", "F", "F", "F", "F", "F", "F", "F", "F", "Al", "Al", "Al", "Al", "Al", "Al", "Al", "Al", "F", "F", "F", "F", "F", "F", "F", "F", "F", "F", "F", "F", "F", "F", "F", "F", "F", "F", "F", "F", "F", "F", "F", "F", "Al", "Al", "Al", "Al", "Al", "Al", "Al", "Al", "F", "F", "F", "F", "F", "F", "F", "F", "F", "F", "F", "F", "F", "F", "F", "F", "F", "F", "F", "F", "F", "F", "F", "F", "Al", "Al", "Al", "Al", "Al", "Al", "Al", "Al", "F", "F", "F", "F", "F", "F", "F", "F", "F", "F", "F", "F", "In", "In", "In", "In", "In", "In", "In", "In", "In", "In", "In", "In", "In", "In", "In", "In", "In", "In", "In", "In", "In", "In", "In", "In", "In", "In", "In", "In", "In", "In", "In", "In", "In", "In", "In", "In", "In", "In", "In", "In"], "positions_angstrom": [[-1.917, 7.201, 5.5], [-6.719, 7.201, 5.5], [-6.719, 12.204, 5.5], [-1.917, 2.199, 5.5], [-3.512, 5.631, 6.813], [-3.512, 10.633, 6.813], [-8.314, 10.633, 6.813], [1.29, 5.631, 6.813], [-3.908, 8.175, 6.856], [-3.908, 13.177, 6.856], [0.893, 3.173, 6.856], [0.893, 8.175, 6.856], [-4.8, 9.586, 7.382], [-4.8, 14.588, 7.382], [0.002, 4.584, 7.382], [0.002, 9.586, 7.382], [-2.433, 7.102, 7.082], [-2.433, 12.104, 7.082], [-7.235, 12.104, 7.082], [2.368, 7.102, 7.082], [-1.445, 8.598, 7.564], [-6.246, 8.598, 7.564], [3.357, 3.596, 7.564], [-1.445, 3.596, 7.564], [-1.032, 5.992, 7.54], [-1.032, 10.994, 7.54], [-5.834, 10.994, 7.54], [3.769, 5.992, 7.54], [-2.861, 7.006, 8.924], [-2.861, 12.009, 8.924], [-7.662, 12.009, 8.924], [1.941, 7.006, 8.924], [-4.255, 9.516, 9.027], [-9.056, 9.516, 9.027], [0.547, 4.514, 9.027], [-4.255, 4.514, 9.027], [-0.957, 7.931, 10.357], [-5.759, 7.931, 10.357], [-5.759, 12.933, 10.357], [-0.957, 2.928, 10.357], [-1.443, 5.43, 10.357], [-1.443, 10.432, 10.357], [-6.245, 10.432, 10.357], [3.358, 5.43, 10.357], [-2.401, 6.913, 10.707], [-2.401, 11.916, 10.707], [-7.202, 11.916, 10.707], [2.401, 6.913, 10.707], [-4.802, 9.414, 10.707], [-4.802, 14.417, 10.707], [0.0, 4.412, 10.707], [0.0, 9.414, 10.707], [-3.357, 8.386, 11.064], [-3.357, 13.389, 11.063], [1.444, 3.386, 11.063], [1.444, 8.387, 11.063], [-3.837, 5.898, 11.064], [-3.838, 10.9, 11.062], [-8.64, 10.901, 11.062], [0.964, 5.898, 11.064], [-0.46, 9.324, 12.482], [-5.254, 9.318, 12.486], [-5.255, 14.323, 12.484], [-0.458, 4.319, 12.486], [-1.86, 6.813, 12.397], [-1.871, 11.814, 12.404], [-6.665, 11.815, 12.399], [2.942, 6.809, 12.395], [-3.416, 5.322, 13.873], [-3.416, 10.321, 13.886], [-8.218, 10.326, 13.88], [1.379, 5.321, 13.89], [-3.837, 7.728, 13.873], [-3.841, 12.733, 13.877], [0.958, 2.725, 13.85], [0.957, 7.725, 13.828], [-4.824, 9.226, 14.322], [-4.826, 14.233, 14.316], [-0.027, 4.216, 14.318], [-0.019, 9.222, 14.309], [-2.389, 6.738, 14.057], [-2.393, 11.739, 14.073], [-7.194, 11.745, 14.062], [2.404, 6.739, 14.053], [-1.49, 8.157, 14.556], [-6.293, 8.16, 14.559], [-6.297, 13.17, 14.551], [-1.507, 3.158, 14.556], [-1.088, 5.69, 14.597], [-1.079, 10.692, 14.596], [-5.885, 10.699, 14.589], [3.714, 5.7, 14.587], [-4.321, 9.129, 15.921], [-4.321, 14.155, 15.916], [0.483, 4.101, 15.912], [0.512, 9.103, 15.898], [4.56, 7.87, 18.486], [6.924, 10.369, 18.483], [3.549, 10.846, 18.517], [1.176, 8.378, 18.501], [2.596, 13.848, 18.555], [0.195, 11.359, 18.558], [-0.785, 14.337, 18.521], [-3.171, 11.843, 18.397], [-1.705, 17.368, 18.396], [-4.114, 14.852, 18.536], [3.851, 5.709, 21.198], [6.299, 8.209, 21.152], [2.94, 8.714, 21.203], [5.32, 11.221, 21.166], [1.956, 11.729, 21.197], [-0.417, 9.222, 21.2], [-1.463, 12.198, 21.167], [0.992, 14.724, 21.185], [-2.363, 15.22, 21.218], [0.025, 17.712, 21.117], [5.765, 6.384, 23.758], [8.166, 8.886, 23.758], [4.805, 9.386, 23.758], [2.404, 6.885, 23.758], [3.844, 12.387, 23.758], [1.444, 9.886, 23.758], [0.483, 12.887, 23.758], [-1.918, 10.386, 23.758], [-0.477, 15.889, 23.758], [-2.878, 13.388, 23.758], [4.138, 7.487, 26.457], [6.539, 9.988, 26.457], [3.178, 10.488, 26.457], [0.777, 7.987, 26.457], [2.217, 13.49, 26.457], [-0.184, 10.988, 26.457], [-1.144, 13.99, 26.457], [1.257, 16.491, 26.457], [-2.104, 16.991, 26.457], [-4.505, 14.49, 26.457]]}, "run_times": ["search of a film's placings with PET-MAD (136 atoms): 75 s on 16 vCPUs (AMD EPYC).", "r²SCAN+rVV10 relaxation of a slab, 5 runs (40 to 136 atoms): 34 to 408 s each on 16 vCPUs (AMD EPYC, Intel Xeon).", "r²SCAN+rVV10 levels of a slab (136 atoms): 64 s on 16 vCPUs (AMD EPYC)."]}